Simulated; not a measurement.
{"formula": "Ni3Ga2Al2", "space_group": "R-3m", "property": "Bader charges", "method": {"name": "r²SCAN, with Bader's analysis of the density", "program": "our DFT code", "known_error": "In our tests on over 100 crystals, our DFT code's and VASP's mean charges of an element differed by 0.01 e in the median, and by about 0.3 e at most, in perchlorates, where our DFT code's match a calculation with all the electrons."}, "notes": ["Sites are numbered by element in the order of the structure's list, and are given only where an element's atoms differ by 0.05 e or more.", "A Bader charge is not an oxidation state: in a salt it's usually smaller, and in an alloy it also counts how the atoms share the space.", "Our own script averages the atoms' charges, and gives any maximum of the density on a bond between two like atoms of a non-metal or metalloid to those atoms.", "Electrons between the atoms, as in an electride, count as an atom's unless the density has a maximum there."], "values": {"mean_charges_e": {"Ni": -1.38, "Ga": 0.21, "Al": 1.87}, "charges_of_unlike_sites_e": {"Ni1": -1.13, "Ni2": -1.51}, "mean_basin_volumes_Å3": {"Ni": 16.3, "Ga": 14.7, "Al": 6.2}}, "structure": {"cell": {"a": 4.031, "c": 19.341}, "sites": [["Ni", "3a", 0, 0, 0], ["Ni", "6c", 0, 0, 0.2538], ["Ga", "6c", 0, 0, 0.1292], ["Al", "6c", 0, 0, 0.3793]], "relaxed_in": "r²SCAN", "starting_structure": "a calculated one from the Alexandria database"}, "ground_state": {"method": "r²SCAN", "program": "our DFT code", "energy_above_hull_meV_per_atom": 35, "magnetic_order": "none"}, "run_times": {"this_property": ["Our DFT code, r²SCAN single point with Bader charges (7 atoms, 1,323 k-points): 30 s on 4 vCPUs (AMD EPYC)."]}}